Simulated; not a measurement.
{"material": "amorphous Zr₀.₆Ge₀.₄O₂ on 3C-SiC", "family": "amorphous insulators on silicon, germanium and other cubic channels", "design": {"channel": "3C-SiC", "host": "Zr", "guest": "Ge", "share": 0.4, "nitrogen": 0}, "what": "one cell of amorphous Zr₀.₆Ge₀.₄O₂", "formula": "Zr21Ge14O70", "method": "Quenched from the melt with the learned potential PET-MAD, which also gave the vibrations, and relaxed with its cell in r²SCAN (our DFT code). The gap with vibrations is from one snapshot, so its difference from the gap at rest is noisy. A gap is at Γ. It passes over one filled level for every 20 anions, and up to as many empty ones that are spread over fewer than ten atoms. The optical permittivity is from r²SCAN in VASP.", "check_against_measurements": {"summary": "This method failed its check, against internal photoemission from one group on 12 channels and photoemission from seven groups on silicon. Between channels, a change in the insulator's conduction edge over the channel's valence edge was 0.68 eV off (root mean square), where 0.5 was allowed and predicting no change gives 0.70. A change of insulator was 0.69 eV off for electrons, against 0.64, and 0.87 for holes, against 0.92. Without silica, both were about twice as far off as predicting no change. Against internal photoemission, the conduction edges of insulators other than silica lay 0.5 eV too low on silicon, on average, and 0.5 eV too high on germanium. Barriers for holes were 0.7 eV too high on average, and Al₂O₃'s and HfO₂'s on silicon 0.9 to 2.3 eV too high. Nine of the alloy channels weren't compared, SiGe among them. The channel's gap, which the barrier for electrons subtracts, is unchecked, as are the density, the permittivity and the bonds.", "properties": {}}, "caveats": ["By our own rule, a cell is partly crystallised if its cations' strongest Bragg peak is over half a perfect crystal's. Glassy ones have 0.15 to 0.4 of it, and some lie between.", "The hybrid's gaps of these glasses can miss those of real films by about 2 eV either way. Silica's is 9.9 eV against a measured 8.9 (Afanas'ev and Stesmans, 2000)."], "quench_ps": 14.1, "partly_crystallised": false, "density_g_cm3": 4.378, "optical_permittivity_zz": 3.504, "gap_ev": {"r2scan": 4.195, "hse06": 5.316, "dielectric_dependent_pbe0": 6.421, "dielectric_dependent_pbe0_with_vibrations": 6.127}, "cations": {"Ge": {"anions_around": 4.071, "median_bond_angstrom": 1.759}, "Zr": {"anions_around": 6.095, "median_bond_angstrom": 2.129}}, "largest_force_left_ev_angstrom": 0.031, "structure_from_learned_potential": {"lattice_angstrom": [[11.614, 0.0, 0.0], [0.0, 11.614, 0.0], [0.0, 0.0, 11.614]], "sites_fractional": [["Zr", 0.2627, 0.6096, 0.9589], ["O", 0.9367, 0.0814, 0.6908], ["Zr", 0.7137, 0.5876, 0.3518], ["Zr", 0.3724, 0.7161, 0.5074], ["Ge", 0.979, 0.9979, 0.3328], ["O", 0.6913, 0.1458, 0.5994], ["O", 0.0957, 0.9791, 0.4206], ["Zr", 0.7752, 0.0186, 0.6966], ["Zr", 0.5701, 0.6111, 0.8722], ["O", 0.526, 0.8258, 0.4989], ["Zr", 0.2337, 0.7412, 0.2668], ["O", 0.553, 0.0645, 0.04], ["O", 0.0984, 0.3094, 0.6754], ["O", 0.2918, 0.7639, 0.8799], ["O", 0.3205, 0.9741, 0.9437], ["O", 0.0302, 0.0094, 0.1891], ["O", 0.8605, 0.6968, 0.7643], ["Ge", 0.4138, 0.1655, 0.4137], ["O", 0.3421, 0.2885, 0.6963], ["O", 0.1856, 0.6432, 0.6558], ["O", 0.9588, 0.2569, 0.171], ["Zr", 0.0068, 0.1977, 0.7903], ["O", 0.3221, 0.0654, 0.3524], ["Ge", 0.37, 0.3958, 0.8025], ["Ge", 0.8415, 0.1871, 0.2382], ["O", 0.4229, 0.1373, 0.8333], ["Zr", 0.6796, 0.2764, 0.4873], ["O", 0.4018, 0.7591, 0.6695], ["O", 0.7413, 0.2782, 0.3056], ["O", 0.7064, 0.879, 0.076], ["O", 0.9504, 0.7459, 0.5308], ["O", 0.2466, 0.6813, 0.115], ["O", 0.7402, 0.8629, 0.6395], ["O", 0.8797, 0.8841, 0.3436], ["Ge", 0.2872, 0.0653, 0.8266], ["O", 0.1693, 0.1495, 0.8532], ["O", 0.4941, 0.4726, 0.7583], ["Zr", 0.5154, 0.1605, 0.6807], ["Ge", 0.8679, 0.6519, 0.6171], ["O", 0.4571, 0.844, 0.0825], ["O", 0.6424, 0.4434, 0.43], ["O", 0.4264, 0.5807, 0.9629], ["Ge", 0.9723, 0.7487, 0.8544], ["Ge", 0.5346, 0.8356, 0.3462], ["O", 0.0679, 0.8321, 0.7774], ["Zr", 0.2209, 0.7984, 0.7089], ["O", 0.3335, 0.2887, 0.4555], ["O", 0.2142, 0.2161, 0.0982], ["Ge", 0.0355, 0.4842, 0.967], ["O", 0.731, 0.387, 0.6375], ["O", 0.8724, 0.635, 0.3255], ["O", 0.1724, 0.4676, 0.035], ["O", 0.6879, 0.4896, 0.2085], ["Zr", 0.3171, 0.4561, 0.3904], ["Zr", 0.5204, 0.2171, 0.9783], ["O", 0.2107, 0.436, 0.5467], ["O", 0.6072, 0.2518, 0.8164], ["O", 0.5466, 0.2152, 0.3638], ["O", 0.2725, 0.9798, 0.7015], ["O", 0.9707, 0.1044, 0.9543], ["Zr", 0.106, 0.4899, 0.6927], ["O", 0.0661, 0.6245, 0.8975], ["O", 0.846, 0.2616, 0.819], ["O", 0.6723, 0.6257, 0.0059], ["Zr", 0.8377, 0.9713, 0.0091], ["Ge", 0.7286, 0.3402, 0.7828], ["O", 0.9538, 0.5296, 0.6327], ["O", 0.7054, 0.4655, 0.8652], ["O", 0.4483, 0.5554, 0.5085], ["O", 0.5751, 0.9977, 0.7154], ["O", 0.766, 0.0039, 0.8636], ["Zr", 0.2426, 0.0077, 0.5019], ["O", 0.9155, 0.4938, 0.0515], ["Ge", 0.9455, 0.7532, 0.3803], ["Ge", 0.2277, 0.2885, 0.5879], ["O", 0.5669, 0.9569, 0.267], ["Ge", 0.4066, 0.8504, 0.9398], ["O", 0.793, 0.0895, 0.1377], ["Zr", 0.5741, 0.8305, 0.6784], ["O", 0.4502, 0.2587, 0.1384], ["O", 0.1815, 0.1515, 0.5581], ["O", 0.0748, 0.76, 0.3059], ["Zr", 0.5891, 0.5041, 0.6018], ["O", 0.6138, 0.7159, 0.3098], ["O", 0.2628, 0.6239, 0.386], ["Zr", 0.5792, 0.3436, 0.2297], ["O", 0.612, 0.6504, 0.7055], ["O", 0.4403, 0.4409, 0.2642], ["O", 0.5382, 0.3096, 0.5785], ["O", 0.385, 0.8045, 0.3366], ["O", 0.6439, 0.3286, 0.0582], ["O", 0.9247, 0.8231, 0.9725], ["O", 0.4241, 0.0898, 0.5461], ["Ge", 0.5772, 0.9369, 0.1141], ["O", 0.2408, 0.832, 0.5299], ["O", 0.3886, 0.3411, 0.9426], ["Zr", 0.7456, 0.4809, 0.0419], ["O", 0.7428, 0.6115, 0.5354], ["O", 0.2179, 0.4019, 0.2666], ["O", 0.0303, 0.3975, 0.8485], ["Zr", 0.297, 0.3552, 0.1246], ["O", 0.5269, 0.7982, 0.8601], ["O", 0.8962, 0.1207, 0.3647], ["Zr", 0.0603, 0.1461, 0.0913], ["O", 0.2547, 0.4913, 0.8123]]}, "structure_after_r2scan": {"lattice_angstrom": [[11.609, -0.148, -0.194], [-0.148, 11.747, -0.331], [-0.194, -0.331, 11.285]], "sites_fractional": [["Zr", 0.249, 0.6276, 0.9805], ["O", 0.9569, 0.0544, 0.6804], ["Zr", 0.6616, 0.596, 0.3635], ["Zr", 0.3899, 0.7218, 0.4952], ["Ge", 0.9968, 0.9892, 0.3124], ["O", 0.6898, 0.1422, 0.5891], ["O", 0.1311, 0.9367, 0.3587], ["Zr", 0.7866, 0.0271, 0.6966], ["Zr", 0.5432, 0.6341, 0.8862], ["O", 0.5298, 0.8482, 0.5064], ["Zr", 0.1985, 0.7641, 0.2943], ["O", 0.5632, 0.068, 0.0399], ["O", 0.0967, 0.2974, 0.6617], ["O", 0.2925, 0.7649, 0.8819], ["O", 0.3179, 0.9841, 0.9433], ["O", 0.0158, 0.0025, 0.158], ["O", 0.8606, 0.6911, 0.7676], ["Ge", 0.4132, 0.1726, 0.4011], ["O", 0.3391, 0.2886, 0.6935], ["O", 0.172, 0.634, 0.6602], ["O", 0.9716, 0.2579, 0.1786], ["Zr", 0.017, 0.1858, 0.7782], ["O", 0.3209, 0.0738, 0.3294], ["Ge", 0.3638, 0.3991, 0.8071], ["Ge", 0.8599, 0.1878, 0.2496], ["O", 0.427, 0.1385, 0.8287], ["Zr", 0.6861, 0.2776, 0.4917], ["O", 0.4011, 0.7589, 0.6661], ["O", 0.7606, 0.2764, 0.3209], ["O", 0.7112, 0.8795, 0.0728], ["O", 0.9361, 0.738, 0.5319], ["O", 0.2266, 0.7231, 0.1284], ["O", 0.7413, 0.8669, 0.6429], ["O", 0.8906, 0.8909, 0.3467], ["Ge", 0.2927, 0.0635, 0.8173], ["O", 0.1773, 0.147, 0.8395], ["O", 0.4906, 0.4791, 0.7742], ["Zr", 0.5212, 0.1597, 0.6767], ["Ge", 0.8641, 0.6405, 0.6178], ["O", 0.4592, 0.8597, 0.0926], ["O", 0.6298, 0.4344, 0.4271], ["O", 0.4107, 0.5914, 0.9895], ["Ge", 0.9775, 0.7456, 0.8588], ["Ge", 0.5163, 0.8558, 0.3475], ["O", 0.0744, 0.8259, 0.7838], ["Zr", 0.2189, 0.7893, 0.6994], ["O", 0.3363, 0.2931, 0.4503], ["O", 0.2235, 0.2235, 0.0862], ["Ge", 0.0318, 0.4815, 0.973], ["O", 0.7364, 0.3896, 0.6426], ["O", 0.8014, 0.672, 0.3201], ["O", 0.1741, 0.477, 0.0399], ["O", 0.6713, 0.4966, 0.215], ["Zr", 0.308, 0.4619, 0.3915], ["Zr", 0.5259, 0.217, 0.9798], ["O", 0.2052, 0.4284, 0.5428], ["O", 0.6148, 0.2551, 0.8189], ["O", 0.5511, 0.2148, 0.361], ["O", 0.2813, 0.9733, 0.6877], ["O", 0.977, 0.1182, 0.9478], ["Zr", 0.1009, 0.4798, 0.6918], ["O", 0.061, 0.6185, 0.9012], ["O", 0.8409, 0.2158, 0.7696], ["O", 0.6676, 0.6094, 0.9955], ["Zr", 0.8493, 0.969, 0.0183], ["Ge", 0.7459, 0.3244, 0.781], ["O", 0.9495, 0.5207, 0.6244], ["O", 0.7732, 0.4334, 0.8838], ["O", 0.4561, 0.5594, 0.5099], ["O", 0.5811, 0.005, 0.7207], ["O", 0.782, 0.9976, 0.8651], ["Zr", 0.2658, 0.9947, 0.4842], ["O", 0.9247, 0.4988, 0.073], ["Ge", 0.919, 0.7502, 0.3792], ["Ge", 0.2264, 0.28, 0.5758], ["O", 0.5881, 0.9593, 0.2759], ["Ge", 0.3996, 0.8628, 0.9481], ["O", 0.7951, 0.0901, 0.1472], ["Zr", 0.5817, 0.838, 0.6875], ["O", 0.4535, 0.2572, 0.1381], ["O", 0.1916, 0.1366, 0.5336], ["O", 0.0411, 0.709, 0.3069], ["Zr", 0.5839, 0.4986, 0.6149], ["O", 0.5357, 0.7077, 0.3283], ["O", 0.2742, 0.6322, 0.3752], ["Zr", 0.5817, 0.3448, 0.2393], ["O", 0.6051, 0.6525, 0.7211], ["O", 0.4341, 0.4372, 0.2646], ["O", 0.541, 0.3099, 0.5868], ["O", 0.3636, 0.8524, 0.3543], ["O", 0.6532, 0.3251, 0.0678], ["O", 0.9333, 0.8215, 0.982], ["O", 0.4286, 0.0891, 0.5301], ["Ge", 0.5894, 0.9467, 0.1159], ["O", 0.2346, 0.8174, 0.5181], ["O", 0.3952, 0.3457, 0.9456], ["Zr", 0.7524, 0.4797, 0.0524], ["O", 0.7281, 0.6051, 0.5436], ["O", 0.2122, 0.4041, 0.2607], ["O", 0.0238, 0.3876, 0.8494], ["Zr", 0.3076, 0.3643, 0.1212], ["O", 0.522, 0.814, 0.8704], ["O", 0.9396, 0.1191, 0.3642], ["Zr", 0.0708, 0.1523, 0.0894], ["O", 0.2501, 0.4918, 0.8156]]}, "run_times": ["r²SCAN and HSE06 on the channel's crystal in our DFT code (8 atoms): 9 s on 16 vCPUs (AMD EPYC).", "melt, quench and vibrations of the glass with PET-MAD, 6 runs (105 atoms): 1,960 to 2,184 s each on 4 vCPUs (AMD EPYC).", "r²SCAN relaxation of the glass in our DFT code, 6 runs (105 atoms): 187 to 581 s each on 16 vCPUs (AMD EPYC, Intel Xeon).", "levels of the glass in our DFT code, once with HSE06 and twice with dielectric-dependent PBE0, 6 runs (105 atoms): 316 to 490 s each on 16 vCPUs (AMD EPYC).", "melt and quench of the insulator on the channel with PET-MAD, 10 runs (234 atoms): 622 to 1,656 s each on 16 vCPUs (AMD EPYC, Intel Xeon).", "r²SCAN relaxation of the stack in our DFT code, 10 runs (234 atoms): 103 to 192 s each on 16 vCPUs (AMD EPYC)."]}